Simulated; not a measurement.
{"formula": "MnIr6Al5", "space_group": "Cmmm", "property": "magnetic ground state among collinear orders", "method": {"name": "r²SCAN", "program": "dft", "known_error": "On metals of V to Ni other than oxides and halides in our tests, it told rightly whether a magnet has a net moment or is an antiferromagnet in 82 of 96, made strong magnets' net moments 14% too large on average, and gave moments to 13 of 22 that have no magnetic order. Its competing phases and elements may have used any of our builds. Put on one zero, their energies agreed within 0.13 meV per atom in nine of ten, but about one magnetic run in fifty ended in another state."}, "notes": ["The moments are spins alone, and a site's is that within a sphere whose radius is about 0.4 of its atom's shortest bond.", "A label such as Ir1 counts that element's sites, in the structure's order.", "The values with spin–orbit coupling rest on a further run, with no atom moved and the spins started along c. All the others leave it out.", "The polarisation is averaged over about 0.1 eV.", "Moments that are too large can reverse the polarisation's sign, as they do in iron.", "In our tests r²SCAN made most magnetic metals' net moments too large, a few by over half. A weak moment can be several times too large, and even a large one may not be real."], "caution": "Some of these results are doubtful; see the notes after them.", "values": {"magnetic_order": "ferromagnetic", "kind_of_order_is_decided_in_this_method": false, "net_moment_μB_per_formula_unit": 4.57, "magnetisation_T": 0.33, "site_moments_μB": {"Mn": 3.87, "Ir1": 0.17, "Ir2": 0.09}, "spin_polarisation_at_fermi_level_percent": 37, "with_spin_orbit": {"sizes_of_spin_moments_μB": {"Mn": 3.87, "Ir": 0.12}, "net_spin_moment_μB_per_formula_unit": 4.62}, "without_it_on_the_same_k_points": {"sizes_of_spin_moments_μB": {"Mn": 3.88, "Ir": 0.13}, "net_spin_moment_μB_per_formula_unit": 4.63}, "list_of_orders": [{"order": "parallel spins", "energy_meV_per_magnetic_atom": 0}, {"order": "spins opposed in none of the Mn–Mn pairs at 4.24 Å, none at 6.01 Å and half at 6.71 Å", "energy_meV_per_magnetic_atom": 7.9}, {"order": "spins opposed in none of the Mn–Mn pairs at 4.24 Å, all at 6.01 Å and none at 6.71 Å", "energy_meV_per_magnetic_atom": 14.0}, {"order": "spins opposed in none of the Mn–Mn pairs at 4.24 Å, all at 6.01 Å and all at 6.71 Å", "energy_meV_per_magnetic_atom": 22}, {"order": "spins opposed in all of the Mn–Mn pairs at 4.24 Å, all at 6.01 Å and half at 6.71 Å", "energy_meV_per_magnetic_atom": 32}]}, "structure": {"cell": {"a": 4.243, "b": 12.729, "c": 6.007}, "sites": [["Mn", "2a", 0, 0, 0], ["Ir", "4l", 0, 0.5, 0.2553], ["Ir", "8n", 0, 0.1686, 0.2513], ["Al", "2d", 0, 0, 0.5], ["Al", "4i", 0, 0.3355, 0], ["Al", "4j", 0, 0.3332, 0.5]], "relaxed_in": "r²SCAN", "starting_structure": "a calculated one from the Alexandria database"}, "ground_state": {"method": "r²SCAN", "program": "dft", "energy_above_hull_meV_per_atom": 0}, "notes_on_the_results": {"notes": ["By their coarse meshes of k-points, the list's energies can be several meV off.", "The magnetic order is undecided, since the lowest states are too close to rank with confidence. One of them has opposed spins and no net moment, and the values are for another.", "This is the lowest state found from seven collinear starts. The list's distances and energies, per Mn, are from rougher runs with fewer k-points, on the structure relaxed from parallel spins. With the two compared states relaxed and with the full k-points, the best other state lies 0.6 meV per Mn higher. The best other state turns over less often than the simplest orders do, as with two layers up and two down, or unevenly, as with one spin in four. Against parallel spins, the lowest of the simplest lies at +9.6 meV per Mn with the full k-points. The list leaves out further states, from +33 up."]}}